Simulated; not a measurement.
{"material": "amorphous SiO₂/largely crystalline HfO₂ with an oxide layer of 50% B and 50% Ba, at 10.9×10¹⁴ cations/cm²", "family": "thinner and thicker dipole layers between amorphous silica and largely crystalline hafnia", "design": {"dopant": "B", "codopant": "Ba", "share": 50, "cations": 12}, "added_cations_1e14_per_cm2": {"B": 5.44, "Ba": 5.44}, "method": "Learned potentials made this structure. NEP89 quenched the two films, and PET-MAD relaxed them, and then, with every mass set to 25 u, melted the middle of the stack at 5000 K, held it at 3200 K for 4.5 ps, cooled it to 1400 K in 9 ps and then to 100 K, and relaxed it. r²SCAN at 500 eV (PAW, Γ point, dipole correction) then relaxed it for up to 12 steps, towards 0.12 eV/Å. Atoms tagged 0 stayed where the potentials put them, and those tagged 2 moved as one body. The undoped stacks' and crystalline oxides' values were calculated beforehand in the DFT code, with the same PAW files. A threshold shift is the vacuum step of a blank, which is the same stack with a layer of HfO₂, less this stack's. The blank's layer has as many cations as this one. What HSE06 adds to the blank is taken from a blank with eight. No cell was tested for whether bonds still join the silica to the hafnia.", "check_against_measurements": "At this dose the method failed its check. With La, Al and Y, mean shifts from the blank were 0.37 V off, where predicting no shift gives 0.29, though the three came out in the measured order. From the stack with no layer, which wasn't the check's zero, they were 0.20 V off. The measured values were interpolated or scaled from other doses, and the other elements and quantities are unchecked at this one. No measured shift was compared for B. No measured shift was compared for Ba.", "limits": "There is no silicon channel, gate metal or fixed charge, and the layer was put at the interface by hand. The potentials have no explicit long-range electrostatics. PET-MAD's energies favour large dipoles more than r²SCAN's do, so it probably exaggerates differences between layers. The slab's free faces can set its gap. The melt's height is fixed by an assumed volume for each oxide, which the added thickness mostly repeats.", "note": "This is one small glass. Its step scatters from glass to glass by 0.6 to 1.2 V, depending on the layer, so only the mean of many is a prediction. A state's shares are as the DFT code divides it among the atoms, and another division would give other shares.", "zero_of_the_shifts": "The blank only adds HfO₂ to HfO₂, which should shift nothing, yet its vacuum step lies 0.41 ± 0.05 V from that of the stack with no layer, for an unknown cause. So the zero of these shifts is unsure by about that much, and those from the blank were mostly more negative than the measured ones.", "threshold_shift_of_all_cells_V": {"mean": -1.171, "standard_error": 0.091, "cells": 126, "mean_from_the_stack_with_no_layer": -0.758}, "r2SCAN": {"vacuum_step_hafnia_less_silica_eV": 0.388, "slab_gap_eV": 3.438, "highest_filled_state_shares": {"Si": 0.0, "O": 0.95, "Hf": 0.05, "Ba": 0.0, "B": 0.0}, "lowest_empty_state_shares": {"Si": 0.21, "O": 0.68, "Hf": 0.01, "Ba": 0.08, "B": 0.01}, "threshold_shift_V": -2.112, "largest_force_left_eV_per_angstrom": 0.768, "dopants": {"B": {"effective_coordination_number": 3.06, "oxygen_bond_angstrom": 1.393, "share_of_its_oxygens_on_Si": 0.06, "share_of_its_oxygens_on_Hf": 0.78}, "Ba": {"effective_coordination_number": 5.69, "oxygen_bond_angstrom": 2.744, "share_of_its_oxygens_on_Si": 0.3, "share_of_its_oxygens_on_Hf": 0.73}}, "Si_O_Si_bridges": 44, "oxygens_on_one_Si": 8, "O_O_bonds": 0}, "structure_from_the_learned_potentials": {"cell_angstrom": [10.5, 10.5, 31.0], "elements": "Si Si O O Si O O Si O Si Si Si O O O O Si Si O O O O Si O O O O O Si O Si O O O O O Si O Si O Si O O O O O O O O O Si O Si Si Si Si O Si O O O O O Si Si O O O O O O Si O O O O O O Hf O O O O O Hf O O Hf O Hf O O Hf O O O Hf Hf O Hf Hf O O Hf O O O O Hf Hf O Hf Hf Hf O O O O Hf O O O O O O O Hf O Hf Hf O O Hf O O O O Hf Hf Hf O Hf O O O Ba B O B B Ba O O B O O O O O O Ba O B B Ba O O O Ba O Ba", "tags": "100111101110010111010010101001011010100111000111111010001110000100111010112212212112222221111121121222211212222121211112221111112122212121211122111111111111111111111111111", "positions_angstrom": [[7.734, 7.56, 13.565], [10.06, 7.42, 6.545], [2.42, 7.739, 7.683], [3.724, 8.089, 10.004], [9.34, 0.642, 12.064], [0.444, 3.427, 9.636], [6.305, 5.185, 10.668], [6.4, 3.985, 7.091], [8.038, 0.825, 11.094], [9.362, 10.005, 14.834], [5.827, 9.629, 12.408], [7.18, 6.887, 6.238], [9.618, 8.591, 7.596], [1.576, 7.389, 16.033], [2.889, 2.609, 8.607], [0.779, 9.26, 9.745], [9.984, 3.368, 10.902], [7.605, 4.719, 9.823], [6.654, 5.325, 6.148], [10.259, 4.73, 11.787], [2.307, 5.9, 5.887], [6.117, 7.909, 5.508], [4.855, 4.946, 11.396], [0.992, 3.598, 7.081], [4.046, 4.134, 10.277], [8.722, 7.001, 5.679], [10.474, 7.296, 11.218], [6.251, 1.048, 8.655], [8.091, 9.01, 7.961], [5.145, 4.035, 12.692], [3.432, 8.661, 8.533], [2.051, 0.719, 10.918], [5.836, 0.204, 13.569], [0.709, 1.144, 8.528], [8.361, 3.47, 10.599], [4.889, 4.062, 7.66], [9.452, 6.126, 11.423], [2.571, 5.163, 8.362], [4.986, 8.916, 6.133], [2.049, 8.295, 12.034], [1.62, 0.165, 9.505], [0.479, 9.784, 15.065], [0.806, 8.001, 5.64], [0.138, 6.085, 7.305], [6.625, 2.439, 6.51], [2.658, 9.457, 16.808], [5.715, 10.304, 10.916], [10.127, 2.068, 11.871], [8.977, 0.635, 13.673], [8.651, 5.939, 10.035], [3.554, 7.83, 11.568], [2.778, 10.134, 8.526], [0.676, 8.726, 11.235], [1.266, 2.675, 8.416], [3.678, 4.028, 8.727], [6.469, 0.862, 7.03], [3.979, 6.275, 11.784], [1.177, 8.935, 16.328], [5.249, 3.398, 15.012], [7.447, 4.266, 8.29], [7.717, 10.283, 6.974], [4.834, 8.659, 7.739], [3.55, 8.438, 5.446], [6.934, 0.243, 9.966], [1.484, 5.181, 7.136], [7.299, 7.582, 7.724], [4.899, 7.487, 16.245], [7.803, 9.48, 9.46], [7.053, 8.553, 12.464], [5.354, 0.035, 6.105], [4.443, 8.769, 12.528], [2.321, 7.546, 6.068], [9.745, 0.905, 21.277], [5.583, 4.622, 17.788], [3.564, 4.399, 25.503], [6.009, 7.893, 25.55], [7.238, 0.868, 21.675], [6.329, 6.141, 23.738], [7.446, 0.893, 24.018], [2.022, 9.888, 19.954], [3.608, 6.138, 23.542], [7.5, 4.64, 16.051], [5.13, 10.397, 20.888], [8.863, 9.641, 23.542], [7.446, 4.392, 24.024], [8.817, 7.893, 25.499], [3.563, 0.894, 25.494], [2.197, 7.89, 24.02], [6.004, 0.889, 25.543], [5.524, 5.69, 15.799], [4.756, 7.764, 20.905], [2.399, 4.466, 21.836], [8.76, 9.592, 21.446], [9.684, 6.579, 19.815], [8.81, 0.895, 25.495], [8.887, 9.45, 19.368], [7.964, 6.132, 20.74], [10.111, 6.141, 25.127], [7.865, 4.429, 21.939], [2.198, 4.392, 24.024], [4.862, 9.639, 25.122], [6.328, 2.643, 23.736], [1.083, 9.642, 23.74], [7.4, 3.465, 17.888], [8.677, 0.082, 16.18], [6.008, 4.388, 25.554], [4.216, 1.341, 15.801], [8.856, 2.646, 23.542], [4.86, 6.14, 25.13], [2.194, 0.893, 24.023], [3.607, 2.649, 23.544], [3.876, 3.0, 21.487], [7.449, 7.891, 24.024], [0.342, 8.229, 19.539], [1.078, 6.14, 23.733], [10.468, 8.729, 21.377], [4.995, 4.591, 21.794], [3.884, 5.234, 19.485], [8.563, 2.758, 20.994], [8.815, 4.399, 25.5], [3.61, 9.639, 23.538], [1.077, 2.642, 23.733], [2.548, 0.928, 21.936], [7.693, 7.882, 21.839], [2.674, 2.558, 19.871], [2.483, 7.754, 21.938], [1.07, 1.382, 20.502], [10.427, 3.164, 20.598], [10.11, 9.64, 25.129], [3.695, 6.02, 21.448], [0.759, 7.889, 25.55], [0.753, 0.893, 25.552], [4.859, 2.642, 25.129], [4.752, 8.429, 18.671], [0.758, 4.389, 25.55], [6.524, 6.95, 19.535], [3.566, 7.892, 25.492], [3.381, 9.461, 21.399], [10.108, 2.642, 25.127], [3.282, 7.556, 17.481], [3.018, 3.404, 13.765], [9.352, 0.391, 18.115], [6.333, 9.64, 23.73], [8.856, 6.143, 23.542], [7.933, 4.32, 19.56], [3.02, 0.982, 13.245], [8.905, 4.359, 15.971], [8.553, 6.428, 12.724], [4.232, 4.028, 13.961], [5.423, 7.726, 19.685], [0.992, 4.613, 18.883], [1.923, 7.162, 18.944], [9.316, 3.743, 17.139], [4.346, 5.055, 18.243], [9.591, 4.46, 14.838], [5.567, 2.172, 20.579], [6.75, 6.794, 14.532], [0.547, 1.218, 18.541], [8.704, 8.564, 14.448], [4.158, 5.39, 14.431], [1.486, 5.403, 14.25], [3.547, 5.473, 17.165], [5.184, 2.265, 15.86], [5.967, 0.954, 21.054], [7.548, 3.26, 13.578], [10.23, 9.794, 12.026], [8.139, 1.799, 18.915], [6.237, 2.075, 16.754], [3.798, 0.832, 18.348], [0.123, 9.087, 17.562], [6.018, 9.751, 15.969]]}, "structure_after_r2SCAN": {"cell_angstrom": [10.5, 10.5, 31.0], "elements": "Si Si O O Si O O Si O Si Si Si O O O O Si Si O O O O Si O O O O O Si O Si O O O O O Si O Si O Si O O O O O O O O O Si O Si Si Si Si O Si O O O O O Si Si O O O O O O Si O O O O O O Hf O O O O O Hf O O Hf O Hf O O Hf O O O Hf Hf O Hf Hf O O Hf O O O O Hf Hf O Hf Hf Hf O O O O Hf O O O O O O O Hf O Hf Hf O O Hf O O O O Hf Hf Hf O Hf O O O Ba B O B B Ba O O B O O O O O O Ba O B B Ba O O O Ba O Ba", "tags": "100111101110010111010010101001011010100111000111111010001110000100111010112212212112222221111121121222211212222121211112221111112122212121211122111111111111111111111111111", "positions_angstrom": [[7.438, 7.62, 13.588], [10.06, 7.42, 6.545], [2.42, 7.739, 7.683], [3.704, 8.109, 10.001], [9.329, 0.722, 12.008], [0.508, 3.453, 9.678], [6.272, 4.95, 10.755], [6.4, 3.985, 7.091], [8.083, 0.869, 10.975], [8.908, 10.148, 14.806], [5.666, 9.722, 12.427], [7.18, 6.887, 6.238], [9.618, 8.591, 7.596], [0.836, 7.536, 16.208], [2.889, 2.609, 8.607], [0.749, 9.255, 9.739], [10.011, 3.449, 10.936], [7.577, 4.666, 9.853], [6.654, 5.325, 6.148], [10.169, 4.844, 11.81], [2.307, 5.9, 5.887], [6.117, 7.909, 5.508], [4.784, 4.946, 11.427], [0.992, 3.598, 7.081], [3.957, 4.221, 10.271], [8.722, 7.001, 5.679], [10.15, 7.465, 11.279], [6.251, 1.048, 8.655], [8.091, 9.01, 7.961], [4.845, 4.025, 12.726], [3.432, 8.661, 8.533], [2.052, 0.715, 10.889], [5.743, 0.257, 13.622], [0.709, 1.144, 8.528], [8.426, 3.453, 10.53], [4.889, 4.062, 7.66], [9.253, 6.197, 11.52], [2.571, 5.163, 8.362], [4.986, 8.916, 6.133], [1.934, 8.148, 11.964], [1.608, 0.151, 9.498], [0.023, 9.96, 15.042], [0.806, 8.001, 5.64], [0.138, 6.085, 7.305], [6.625, 2.439, 6.51], [2.13, 9.571, 16.736], [5.707, 10.409, 10.938], [10.147, 2.134, 11.9], [8.729, 0.665, 13.52], [8.479, 5.979, 10.113], [3.496, 7.861, 11.566], [2.778, 10.134, 8.526], [0.583, 8.74, 11.237], [1.266, 2.675, 8.416], [3.678, 4.028, 8.727], [6.469, 0.862, 7.03], [4.137, 6.388, 11.785], [0.604, 9.148, 16.374], [4.744, 3.422, 15.017], [7.447, 4.266, 8.29], [7.717, 10.283, 6.974], [4.834, 8.659, 7.739], [3.55, 8.438, 5.446], [6.924, 0.25, 9.963], [1.484, 5.181, 7.136], [7.299, 7.582, 7.724], [4.23, 7.314, 16.297], [7.757, 9.464, 9.451], [6.809, 8.557, 12.42], [5.354, 0.035, 6.105], [4.221, 8.954, 12.518], [2.321, 7.546, 6.068], [9.063, 1.494, 21.314], [4.734, 4.803, 17.585], [2.731, 5.038, 25.331], [5.176, 8.532, 25.379], [6.444, 1.509, 21.553], [5.496, 6.78, 23.567], [6.613, 1.532, 23.847], [1.272, 10.435, 19.884], [2.775, 6.777, 23.371], [6.955, 4.692, 16.095], [4.381, 11.066, 20.641], [8.03, 10.28, 23.37], [6.613, 5.031, 23.853], [7.984, 8.532, 25.328], [2.73, 1.533, 25.322], [1.364, 8.529, 23.849], [5.171, 1.528, 25.372], [5.096, 5.728, 15.615], [3.996, 8.387, 20.72], [1.59, 5.09, 21.615], [8.0, 10.21, 21.284], [8.954, 7.17, 19.729], [7.977, 1.534, 25.323], [8.304, 10.106, 19.238], [7.241, 6.744, 20.658], [9.278, 6.78, 24.956], [7.022, 5.024, 21.772], [1.364, 5.031, 23.853], [4.029, 10.278, 24.95], [5.495, 3.282, 23.565], [0.25, 10.281, 23.569], [6.566, 3.699, 18.003], [8.12, 0.374, 16.009], [5.175, 5.027, 25.382], [3.738, 1.302, 15.632], [8.023, 3.285, 23.371], [4.027, 6.779, 24.958], [1.361, 1.532, 23.851], [2.774, 3.288, 23.372], [3.095, 3.62, 21.313], [6.616, 8.53, 23.852], [-0.306, 8.801, 19.557], [0.245, 6.78, 23.562], [9.658, 9.271, 21.348], [4.137, 5.264, 21.47], [3.401, 6.134, 19.098], [7.849, 3.308, 21.012], [7.982, 5.038, 25.328], [2.777, 10.278, 23.366], [0.244, 3.281, 23.561], [1.82, 1.566, 21.774], [6.903, 8.521, 21.678], [1.927, 3.172, 19.703], [1.695, 8.416, 21.776], [0.326, 1.979, 20.407], [9.696, 3.73, 20.543], [9.276, 10.28, 24.958], [2.795, 6.683, 21.206], [-0.074, 8.528, 25.378], [-0.08, 1.532, 25.38], [4.026, 3.281, 24.958], [4.08, 8.896, 18.44], [-0.076, 5.028, 25.379], [5.872, 7.569, 19.419], [2.733, 8.531, 25.321], [2.685, 10.076, 21.282], [9.275, 3.281, 24.956], [2.6, 7.621, 17.559], [2.616, 3.36, 13.649], [8.688, 1.041, 17.935], [5.5, 10.279, 23.559], [8.023, 6.782, 23.37], [7.328, 4.853, 19.387], [2.425, 0.891, 13.358], [8.252, 4.113, 15.964], [8.34, 6.48, 12.83], [3.804, 4.007, 13.893], [4.722, 8.281, 19.523], [0.006, 5.177, 18.783], [1.257, 7.574, 19.124], [8.49, 3.339, 17.098], [3.526, 5.348, 18.009], [9.01, 4.198, 14.882], [4.855, 2.846, 20.351], [6.331, 6.94, 14.503], [-0.098, 1.737, 18.441], [8.316, 8.657, 14.509], [3.663, 5.388, 14.328], [1.048, 5.213, 14.642], [2.42, 5.401, 17.146], [4.637, 2.282, 15.843], [5.224, 1.62, 20.836], [6.991, 2.779, 13.654], [10.308, 9.938, 12.04], [7.404, 2.19, 19.082], [5.534, 2.15, 16.898], [2.913, 1.229, 18.154], [-0.445, 9.547, 17.541], [5.427, 9.636, 16.167]]}, "run_times": ["melt and quench of 2 cells with the learned potential PET-MAD, 64 runs (171 atoms): 2,115 to 7,243 s each on 4 vCPUs (AMD EPYC, Intel Xeon).", "r²SCAN relaxation, 126 runs (171 atoms): 145 to 894 s each on 16 vCPUs (AMD EPYC, Intel Xeon).", "HSE06 single point, 4 runs (171 atoms): 556 to 896 s each on 16 vCPUs (AMD EPYC, Intel Xeon)."]}